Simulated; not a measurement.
{"formula": "Na3MnSc2S6", "space_group": "C2/m", "property": "magnetic ground state among collinear orders", "method": {"name": "r²SCAN", "program": "dft", "known_error": "On metals of V to Ni other than oxides and halides in our tests, it told rightly whether a magnet has a net moment or is an antiferromagnet in 82 of 96, made strong magnets' net moments 14% too large on average, and gave moments to 13 of 22 that have no magnetic order. Its competing phases and elements may have used any of our builds. Put on one zero, their energies agreed within 0.13 meV per atom in nine of ten, but about one magnetic run in fifty ended in another state."}, "notes": ["The moments are spins alone, and a site's is that within a sphere whose radius is about 0.4 of its atom's shortest bond.", "A label such as S1 counts that element's sites, in the structure's order.", "The polarisation is averaged over about 0.1 eV.", "r²SCAN can give a metal moments that are too large, or that the real one lacks, and can choose the wrong order."], "caution": "Some of these results are doubtful; see the notes after them.", "structure": {"cell": {"a": 6.376, "b": 11.235, "c": 6.878, "beta": 107.44}, "sites": [["Na", "2a", 0, 0, 0], ["Na", "4g", 0, 0.3325, 0], ["Mn", "2d", 0, 0.5, 0.5], ["Sc", "4h", 0, 0.1695, 0.5], ["S", "4i", 0.255, 0, 0.7048], ["S", "8j", 0.2391, 0.3363, 0.7185]], "relaxed_in": "r²SCAN", "starting_structure": "a calculated one from the Alexandria database"}, "values": {"magnetic_order": "ferromagnetic", "kind_of_order_is_decided_in_this_method": false, "net_moment_μB_per_formula_unit": 4.0, "magnetisation_T": 0.2, "site_moments_μB": {"Mn": 3.74, "S1": -0.06}, "spin_polarisation_at_fermi_level_percent": 100, "whole_band_gap_of_the_insulating_spin_eV": 1.92, "list_of_orders": [{"order": "parallel spins", "energy_meV_per_magnetic_atom": 0}, {"order": "spins opposed in none of the Mn–Mn pairs at 6.38 Å, all at 6.46 Å and all at 6.88 Å", "energy_meV_per_magnetic_atom": 0.6}, {"order": "spins opposed in none of the Mn–Mn pairs at 6.38 Å, none at 6.46 Å and all at 6.88 Å", "energy_meV_per_magnetic_atom": 1.0}, {"order": "spins opposed in none of the Mn–Mn pairs at 6.38 Å, all at 6.46 Å and none at 6.88 Å", "energy_meV_per_magnetic_atom": 2.2}, {"order": "spins opposed in all of the Mn–Mn pairs at 6.38 Å, half at 6.46 Å and none at 6.88 Å", "energy_meV_per_magnetic_atom": 2.2}]}, "ground_state": {"method": "r²SCAN", "program": "dft", "energy_above_hull_meV_per_atom": 31}, "notes_on_the_results": {"notes": ["By their coarse meshes of k-points, the list's energies can be several meV off.", "The magnetic order is undecided, since the lowest states are too close to rank with confidence. One of them has opposed spins and no net moment, and the values are for another.", "This is the lowest state found from six collinear starts. The list's distances and energies, per Mn, are from rougher runs with fewer k-points, on the structure relaxed from parallel spins. With the full k-points, and relaxed only where that promised a gain, the best other state lies 0.5 meV per Mn higher. The gap depends on the order: in r²SCAN and on the same k-points, another state, with opposed spins and no net moment, has a gap of 0.26 eV. The list leaves out further states, from +2.8 up.", "It is a half-metal, with its gap in the minority spin.", "The ground state's bands, in r²SCAN, touch or overlap only slightly, and that functional can close a real gap."]}}